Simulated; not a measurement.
{"formula": "Nd2Zr2O7", "space_group": "Fd-3m", "property": "the elastic constants, and the bulk, shear and Young's moduli, in a hybrid", "method": {"name": "small strains in a hybrid, starting from the crystal as relaxed in B3LYP", "program": "dft", "run_in": "B3LYP", "as_run": ["The DFT code strained the relaxed crystal in B3LYP. Its stresses are corrected for a coarse k-mesh by runs of r²SCAN."], "in_general": "The crystal is strained slightly along each independent direction, in the hybrid that relaxed it and its own magnetic order. Each cell's atoms are relaxed on a coarse k-mesh, and r²SCAN's change of stress on a fine one corrects for that, except in a magnetic or correlated insulator, or where a strain nearly closes r²SCAN's gap. The moduli are Hill's means at 0 K. The DFT code relaxes the crystal and each strained cell's atoms, and gives the stresses. Our own scripts combine them and fit the constants.", "caveats": ["Our PAW files hold the 4f electrons of Nd in the core, as those of a trivalent ion, so its 4f moments and levels are left out unless a method treats that shell by name."]}, "notes": ["The DFT code strained the relaxed crystal in B3LYP. Its stresses are corrected for a coarse k-mesh by runs of r²SCAN."], "structure": {"origin_choice": 2, "cell": {"a": 10.783}, "sites": [["Nd", "16c", 0, 0, 0], ["Zr", "16d", 0.5, 0.5, 0.5], ["O", "8a", 0.125, 0.125, 0.125], ["O", "48f", 0.4167, 0.125, 0.125]], "relaxed_in": "B3LYP", "starting_structure": "a measured one from the Crystallography Open Database"}, "values": {"bulk_modulus_in_GPa": 168, "shear_modulus_in_GPa": 93, "Young's_modulus_in_GPa": 236}, "notes_on_the_results": {"notes": ["Elastic constants in GPa (atoms relaxed under strains of about 1%): C₁₁ = 292, C₁₂ = 106, C₄₄ = 92.9.", "A polycrystal, by Hill's mean: bulk modulus 168 GPa, shear modulus 93.0 GPa, Young's modulus 236 GPa, Poisson's ratio 0.27.", "Held at B3LYP's lattice and not its own, and with its atoms relaxed, r²SCAN gives a bulk modulus of 161 GPa and a shear modulus of 91.1 GPa."]}, "run_times": {"this_calculation": ["r²SCAN relaxation in a fixed cell for the elastic constants (22 atoms, 4×4×4 k-mesh, 3 steps): 26 s on 4 vCPUs (AMD EPYC).", "r²SCAN relaxation in a fixed cell for the elastic constants, 2 runs (22 atoms, 4×4×4 k-mesh, 3 steps): 17 to 37 s each on 16 vCPUs.", "B3LYP relaxation in a fixed cell for the elastic constants, 2 runs (22 atoms, 2×2×2 k-mesh, 3 steps): 63 to 78 s each on 16 vCPUs.", "r²SCAN single point for the elastic constants, 4 runs (22 atoms): from 8 s (2×2×2 k-mesh) to 16 s (4×4×4 k-mesh) on 4 vCPUs (AMD EPYC), summing to 47 s.", "Together these used 57 vCPU-minutes."]}}